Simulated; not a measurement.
{"formula": "Sr7ZrN6", "space_group": "Pbcn", "property": "relaxed structure and formation energy", "method": {"name": "r²SCAN", "program": "dft", "known_error": "On compounds other than oxides and halides in our tests, it missed measured formation enthalpies by 0.06 eV per atom and volumes by 1.6% on average. Its competing phases and elements may have used any of our builds. Put on one zero, their energies agreed within 0.13 meV per atom in nine of ten, but about one magnetic run in fifty ended in another state."}, "notes": ["A learned potential took the relaxation's first steps, and DFT finished it. No distortion of lower symmetry was looked for, except any that an order of spins or orbitals brings, so the crystal may be unstable against one.", "The hull is built from a list of measured and predicted phases of these elements, in the same method. Most of those were relaxed by a learned potential and then loosely by DFT, which in a few left the potential's cell as it was.", "In our tests the cohesive energies of 22 transition metals missed by 0.4 eV per atom on average, and a compound carries its elements' errors in proportion.", "A label such as Sr1 counts that element's sites, in the structure's order.", "The formation energy is relative to fcc Sr (ferromagnetic in r²SCAN, unlike the real metal; the moments lower that metal by about 8 meV per Sr atom), ω-Zr (lower in r²SCAN than its usual form) and N₂ molecules.", "Our list of phases has no other structure of this formula, so none was compared.", "The relaxed crystal is itself among the listed phases, one from the Materials Project.", "The gap in r²SCAN is typically 20 to 30% too narrow, by our tests."], "structure": {"cell": {"a": 12.147, "b": 6.765, "c": 13.866}, "sites": [["Sr", "4c", 0, 0.0318, 0.25], ["Sr", "8d", 0.0399, 0.2252, 0.5111], ["Sr", "8d", 0.2178, 0.3895, 0.116], ["Sr", "8d", 0.2309, 0.3462, 0.87], ["Zr", "4c", 0, 0.5331, 0.25], ["N", "8d", 0.0829, 0.3461, 0.3434], ["N", "8d", 0.1208, 0.2791, 0.6913], ["N", "8d", 0.1603, 0.0999, 0.9955]], "relaxed_in": "r²SCAN", "before_relaxation": {"source": "a calculated one from the Materials Project", "space_group": "Pbcn", "cell": {"a": 12.384, "b": 6.82, "c": 13.88}, "sites": [["Sr", "4c", 0, 0.0148, 0.25], ["Sr", "8d", 0.0421, 0.2242, 0.5046], ["Sr", "8d", 0.2219, 0.3807, 0.12], ["Sr", "8d", 0.2258, 0.3566, 0.8713], ["Zr", "4c", 0, 0.5148, 0.25], ["N", "8d", 0.0957, 0.3261, 0.3337], ["N", "8d", 0.1124, 0.2957, 0.6823], ["N", "8d", 0.1586, 0.1055, 0.9978]]}}, "values": {"formation_energy_eV_per_atom": -0.94, "energy_above_hull_meV_per_atom": 28, "cohesive_energy_eV_per_atom": 4.3, "band_gap_eV": 1.48, "gap_is_direct": true, "least_direct_gap_eV": 1.48, "density_g_per_cm3": 4.6, "volume_Å3_per_atom": 20.34, "magnetic_order": "none", "dimensions_of_bonding": 3, "is_polar": false, "nearest_neighbours_Å": {"Zr–N": 2.07, "Sr–N": 2.5}, "neighbours": {"Sr1": "4 N (2 at 2.68 and 2 at 2.69 Å) [SrN₄, with angles of 75, 77, 124 and 133°]", "Sr2 and Sr3": "4 N at 2.50 to 2.74 Å [SrN₄, with angles of 89 to 137°]", "Sr4": "5 N at 2.56 to 2.85 Å [distorted SrN₅ square pyramid]", "Zr": "4 N (2 at 2.07 and 2 at 2.10 Å) [ZrN₄ tetrahedron, angles 105 to 118°]", "N1": "1 Zr at 2.07 Å and 4 Sr at 2.52 to 2.78 Å", "N2": "1 Zr at 2.10 Å and 5 Sr at 2.50 to 2.85 Å", "N3": "6 Sr at 2.56 to 2.78 Å"}, "shortest_distances_of_other_pairs_Å": {"Sr–Sr": 3.21, "Sr–Zr": 3.36}, "lowest_mixture_of_other_formulas": [{"formula": "Sr4ZrN4", "space_group": "P-1", "share_of_atoms": 0.643, "formation_energy_eV_per_atom": -1.128, "structure_is_from": "the Materials Project"}, {"formula": "Sr2N", "space_group": "R-3m", "share_of_atoms": 0.214, "formation_energy_eV_per_atom": -0.683, "structure_is_from": "the Materials Project"}, {"formula": "SrN", "space_group": "C2/m", "share_of_atoms": 0.143, "formation_energy_eV_per_atom": -0.679, "structure_is_from": "the Materials Project"}], "energy_above_that_mixture_meV_per_atom": 28}, "notes_on_the_results": {"notes": ["Through its 4 to 5 N, each Sr shares edges with 0 to 4 Sr and 0 to 2 Zr, and corners with 10 to 14 Sr (Sr–N–Sr 85 to 173°) and 0 to 2 Zr. Through its 4 N, Zr shares edges with 4 Sr, and corners with 10 Sr.", "No moments survive from a start with parallel spins.", "The band gap is direct, at Γ."]}, "run_times": {"relaxation_and_ground_state": ["The learned potential PET-MAD, first guess at the structure, which DFT may not use (56 atoms): 24 s on 4 vCPUs (Intel Xeon).", "r²SCAN single point, 2 runs (56 atoms): 45 s (8 k-points, spin-polarised) and 71 s (32 k-points) on 4 vCPUs.", "r²SCAN relaxation (56 atoms, 8 k-points, 9 steps): 5.7 min on 4 vCPUs (AMD EPYC 7R43).", "r²SCAN single point with band energies, 2 runs (56 atoms, 8 k-points): 20 s (bands at 5 k-points) and 56 s (bands at 52 k-points) on 16 vCPUs (AMD EPYC).", "Together these used 53 vCPU-minutes."]}}